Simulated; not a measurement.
{"formula": "VS2", "space_group": "P6_3/mmc", "property": "one free layer's structure and bands, and the energy to peel it off the crystal", "of": {"layer": "kind 1 of 2"}, "method": {"name": "r²SCAN+rVV10, with HSE06 for the gap that is marked so", "program": "dft", "known_error": "Layers with moments or a Hubbard U are all but untested against measurement, and in our tests of r²SCAN+rVV10 on others its exfoliation energies lay within the wide scatter of measurements for three crystals and 35% under the one measurement for a fourth, the gaps of 11 monolayers were on average a fifth narrower than tunnelling spectra give on a substrate (which itself narrows them), and the ionisation energies of three dichalcogenides were within 0.15 eV of the usual values on a substrate, so that with the narrow gaps their affinities came out 0.4 to 0.6 eV too large, while wide-gap BN's ionisation energy was 1.5 eV too small. Those tests were all without HSE06."}, "notes": ["The layer's values leave out spin–orbit coupling.", "The free layer keeps the order of spins that it has within the crystal, and no other was tried.", "The crystal has layers of more than one kind, which stay unlike when they are free, so the energies and the spacing are their means.", "The shortest contact between the crystal's layers is S–S.", "The layer was relaxed with about 14 Å of vacuum between its images, keeping its symmetry, and wasn't tested for distortions or unstable vibrations. Its cell is converged to about 0.3% by its stress, with any steps made between relaxations in fixed cells.", "The space group and the ground state are the bulk crystal's, as are the sizes of the errors in the later notes, though their warnings about the method hold for the layer too.", "The remaining notes are on the crystal's structure and ground state.", "Without a U, r²SCAN+rVV10 can turn an insulating sulfide or selenide with moments into a metal, as r²SCAN did GaV₄S₈ in our tests, though most such metals had no gap in HSE06 either.", "r²SCAN+rVV10 can give a metal moments that are too large, or that the real one lacks, and can choose the wrong order."], "caution": "Some of these results are doubtful; see the notes after them.", "values": {"exfoliation_energy_meV_per_Å2": 22.1, "exfoliation_energy_meV_per_atom": 65, "layer_band_gap_eV": 0.09, "layer_gap_is_direct": false, "layer_least_direct_gap_within_one_spin_eV": 0.41, "layer_valence_top_at": "Γ", "layer_conduction_bottom_at": "M", "layer_band_gap_hse06_eV": 0.58, "layer_ionisation_energy_eV": 5.72, "layer_electron_affinity_eV": 5.63, "layer_magnetic_order": "ferromagnetic", "layer_net_moment_μB_per_formula_unit": 1.0, "layer_thickness_between_outermost_nuclei_Å": 2.86, "layer_strain_when_freed_percent": 1.4, "layer_spacing_in_the_crystal_Å": 5.9, "shortest_contact_between_layers_Å": 3.51}, "structure": {"free_layer": {"layer_group_in_its_standard_setting": "p-3m1", "cell": {"a": 3.247, "b": 3.247, "gamma": 120.0}, "columns": ["element", "x", "y", "height_Å", "moment_within_its_sphere_μB"], "atoms": [["V", 0.0, 0.0, 0.0, 1.05], ["S", 0.3333, 0.6667, -1.428, -0.1], ["S", 0.6667, 0.3333, 1.428, -0.1]], "relaxed_in": "r²SCAN+rVV10"}, "bulk_crystal": {"cell": {"a": 3.203, "c": 23.602}, "sites": [["V", "2a", 0, 0, 0], ["V", "2b", 0, 0, 0.25], ["S", "4f", "1/3", "2/3", 0.0612], ["S", "4f", "1/3", "2/3", 0.6877]], "relaxed_in": "r²SCAN+rVV10", "starting_structure": "a guess, made by putting other elements into a known structure and scaling its cell"}}, "ground_state": {"method": "r²SCAN+rVV10", "program": "dft", "energy_above_hull_meV_per_atom": 22, "magnetic_order": "ferromagnetic", "kind_of_order_is_decided_in_this_method": false}, "notes_on_the_results": {"notes": ["Those differ slightly, which adds to the error of any difference between the runs, and can by itself fail a check.", "The edges of the layer's gap belong to opposite spins.", "Where the edges lie is less sure than the gap, since other valleys may come close.", "In HSE06, by the DFT code, at the same positions and without spin–orbit coupling, the layer's gap is 0.58 eV. The crystal's gap in HSE06 is zero.", "r²SCAN can give a metal moments that the real one lacks, so the layer's may be false, and so may the gap that it has with them.", "The remaining notes are on the crystal's structure and ground state.", "Another structure of this formula, one from the Materials Project in space group P6_3/mmc too but with its atoms arranged differently, lies 8 meV per atom below the crystal.", "The magnetic order is undecided, since the lowest states are too close to rank with confidence."]}, "run_times": {"this_property": ["r²SCAN+rVV10 single point, 5 runs (12 atoms, 867 k-points, spin-polarised): 10 s to 2.5 min each on 16 vCPUs, summing to 4.3 min.", "r²SCAN+rVV10 single point, 4 runs (3 atoms, spin-polarised, cell with vacuum): from 3 s (100 k-points) to 17 s (289 k-points) on 4 vCPUs, summing to 37 s.", "r²SCAN+rVV10 relaxation in a fixed cell, 5 runs (3 atoms, 289 k-points, spin-polarised, cell with vacuum): from 5 s (3 steps) to 16 s (4 steps) on 16 vCPUs, summing to 41 s.", "r²SCAN+rVV10 relaxation in a fixed cell, 3 runs (3 atoms, 289 k-points, spin-polarised, cell with vacuum): from 10 s (3 steps) to 37 s (4 steps) on 4 vCPUs, summing to 57 s.", "r²SCAN+rVV10 single point with band energies (3 atoms, 100 k-points, bands at 172 k-points, spin-polarised, cell with vacuum): 5 s on 16 vCPUs (AMD EPYC).", "r²SCAN+rVV10 single point with band energies, 4 runs (3 atoms, 100 k-points, spin-polarised, cell with vacuum): from 6 s (bands at 35 k-points) to 23 s (bands at 117 k-points) on 4 vCPUs, summing to 52 s.", "HSE06 single point with band energies, 5 runs (spin-polarised): from 12 s (3 atoms, 98 k-points, bands at 4 k-points, cell with vacuum) to 68 s (12 atoms, 162 k-points, bands at 3 k-points) on 16 vCPUs, summing to 2.0 min.", "HSE06 single point with band energies (12 atoms, 162 k-points, bands at 3 k-points, spin-polarised): 1.7 min on 32 vCPUs (Intel Xeon).", "PBEsol+U single point, 7 runs (25 k-points, spin-polarised): from 5 s (3 atoms, cell with vacuum) to 72 s (12 atoms) on 4 vCPUs, summing to 3.1 min.", "PBEsol+U search for the lowest filling of the orbitals, 2 runs (25 k-points, spin-polarised, light settings): 22 s (3 atoms, cell with vacuum) and 3.7 min (12 atoms) on 4 vCPUs.", "PBEsol+U single point, 6 runs (25 k-points, spin-polarised): from 6 s (3 atoms, cell with vacuum) to 24 s (12 atoms) on 4 vCPUs (Intel Xeon), summing to 85 s.", "HSE06 single point (3 atoms, 98 k-points, spin-polarised, cell with vacuum): 10 s on 16 vCPUs (AMD EPYC).", "Together these used 3.6 vCPU-hours."]}}